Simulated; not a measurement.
{"title": "Diffusion of Ge through Mo₂C, by Mo vacancies", "series": ["Ge in conducting carbides, on a metal's site", "Guests in Mo₂C, on the Mo site"], "method": "Plane-wave PAW DFT in our DFT code, in a neutral periodic cell of the ideal crystal, of fixed size, at 0 K, with no zero-point energy or spin–orbit coupling. The learned potentials PET-MAD-S 1.6 and PET-OMat-S 1.0 proposed starting structures, and give none of the values. r²SCAN relaxed them with quicker settings: a 2×2×2 k-mesh, a smearing of 0.2 eV, coarser grids, larger cores for a host's late metals, and plane waves that fade out around 390 eV. r²SCAN's energies are single points at those structures, on a 6×6×5 mesh (interpolated from a coarser one) with that cutoff at 450 eV and a search for lower electronic and magnetic states, and are extrapolated from a smearing of 0.1 eV to none. PBEsol, RPBE and optB86b-vdW gave single points on the coarse mesh, with spin only where r²SCAN has moments and with those structures stretched to each one's own lattice, and take r²SCAN's correction for the mesh.", "search": "As the barrier was high, each potential led a search of its own. In the one that is kept, the potential found 61 forms and tried 247 paths between them. Over both, r²SCAN made 42 relaxations, screened the saddles that could matter by single points, and made 35 climbing-image elastic bands, from bent starts. No saddle's vibrations were calculated. The search allows one vacancy, within 5.6 Å of the guest, and at most one host atom on a wrong site, so it leaves out clusters of vacancies. This is diffusion through the perfect lattice, while in a real film grain boundaries are often much faster.", "definitions": "The migration barrier is the highest saddle of the lowest path found on which the guest can travel without end, over the defect's lowest form. The pair has to travel as a whole, so the vacancy must also get round the guest, or leave it and come back. A binding energy is positive where the two attract. The activation energies are the highest saddle over the lone guest on its site, with and without the cost of making the vacancy, and hold at low temperature while few guests are paired. But where a vacancy costs less than the binding energy, most guests on these sites are paired in equilibrium, so the one with equilibrium vacancies counts from the pair, and equals the migration barrier. Clusters aren't allowed for. A guest that prefers another sort of site has to pay that difference too. A removed host atom goes to a reservoir at either of two limits. Each is where the host meets that pure element (body-centred cubic Mo; diamond) or, if that comes first, where the other element's vacancies cost nothing. Each method has its own limits, which are named as in r²SCAN. These are outer bounds, which ignore antisites, the host's other compounds and any that the guest would form. A relaxation volume is by how much the defect would swell the crystal at a fixed shape (which the bulk modulus also assumes), and directions are on the conventional cell's three axes.", "known_errors": "Against measurements, the main method's activation energies with equilibrium vacancies, taken at a pure element's chemical potential or midway between the two and not at these records' narrower limits, were 51% off on average (2.25 eV, and at worst 101% too high, for Mo in MoSi₂) for 10 cases in TiC, ZrC, NbC, NiAl, MoSi₂, TiSi₂, CoSi₂ and TiN, and 9 were too high. That misses our mark for the values. The other functionals erred alike. The cell's size and the search's limits explain a part. The rest, which wasn't tested, is probably that real samples are off stoichiometry, and diffuse by clusters of defects or along boundaries. So diffusion in a real film may be many decades faster. The barrier wasn't checked apart from the other terms. In tests, a final mesh 1.6 times as dense moved 9 barriers by 0.01 eV on average (0.4% of their size, and 0.03 eV at most), and 21 vacancies' formation energies by 0.03 eV on average (1.4% of their size, and 0.13 eV at most). Cells of twice the size moved 14 barriers by 0.09 eV on average (3.0% of their size, and 0.39 eV at most), and 12 vacancies' formation energies by 0.07 eV on average (2.3% of their size, and 0.29 eV at most). VASP in our DFT code's place moved 7 barriers by 0.01 eV on average (0.3% of their size, and 0.02 eV at most), and 4 vacancies' formation energies by 0.01 eV on average (0.3% of their size, and 0.02 eV at most). The search can miss a lower path or form. Of 53 routes that a test searched again, twice as hard and with other potentials, 4 ended with a saddle or a resting form over 0.1 eV lower, and 2 with one that much higher, by up to 23% of the barrier. Binding energies are less sure in proportion. The denser mesh moved 7 of them by 0.03 eV on average (9% of their size, and 0.06 eV at most), and the larger cells moved 10 by 0.04 eV (10%, and 0.14 eV at most).", "host": {"name": "Mo₂C", "structure": "anti-α-PbO₂ type", "space_group": "Pbcn (60)", "r²SCAN lattice constants, Å": [4.725, 6.052, 5.209], "r²SCAN bulk modulus, GPa": 308, "supercell": "144 sites, at least 12.05 Å from their images", "formation energy, eV per atom": {"r²SCAN": -0.17, "PBEsol": -0.2, "RPBE": -0.18, "optB86b-vdW": -0.19}, "r²SCAN mean Bader charges, e": {"Mo": 0.8, "C": -1.61}, "r²SCAN chemical potentials, in eV from the pure elements'": {"Mo-rich": {"Mo": 0.0, "C": -0.51}, "C-rich": {"Mo": -0.25, "C": 0.0}}}, "values": {"migration barrier, eV": {"r²SCAN": 3.08, "PBEsol": 2.97, "RPBE": 2.95, "optB86b-vdW": 2.94}, "vacancy's formation energy, eV": {"against pure Mo": {"r²SCAN": 2.52, "PBEsol": 2.93, "RPBE": 2.46, "optB86b-vdW": 2.77}, "Mo-rich": {"r²SCAN": 2.52, "PBEsol": 2.93, "RPBE": 2.46, "optB86b-vdW": 2.77}, "C-rich": {"r²SCAN": 2.27, "PBEsol": 2.63, "RPBE": 2.19, "optB86b-vdW": 2.49}}, "activation energy with equilibrium vacancies, eV": {"Mo-rich": {"r²SCAN": 4.35, "PBEsol": 4.87, "RPBE": 4.31, "optB86b-vdW": 4.62}, "C-rich": {"r²SCAN": 4.1, "PBEsol": 4.57, "RPBE": 4.04, "optB86b-vdW": 4.34}}, "binding energy of the lowest pair, eV": {"r²SCAN": 1.25, "PBEsol": 1.03, "RPBE": 1.1, "optB86b-vdW": 1.1}, "activation energy at a fixed concentration of vacancies, eV": {"r²SCAN": 1.83, "PBEsol": 1.94, "RPBE": 1.85, "optB86b-vdW": 1.84}, "r²SCAN binding energy of a pair 5.58 Å apart, partly with the quicker settings, eV": 0.04, "the path's highest hop that moves the guest": {"in which": "an atom of Mo moves 3.03 Å and the guest moves 1.09 Å", "its top over the lowest pair, eV": {"r²SCAN": 3.08, "PBEsol": 2.97, "RPBE": 2.95, "optB86b-vdW": 2.94}}, "directions": "That barrier is for travel along [0 0 1] or any equivalent. A vacancy that goes further than 5.6 Å from the guest wasn't tried, and might open more directions at that barrier.", "migration barrier within the (0 1 0) plane or any equivalent (an upper bound), eV": {"r²SCAN": 3.26, "PBEsol": 3.28, "RPBE": 3.14, "optB86b-vdW": 3.2}, "migration barrier in all three dimensions (an upper bound), eV": {"r²SCAN": 3.5, "PBEsol": 3.5, "RPBE": 3.39, "optB86b-vdW": 3.4}, "agreement": "r²SCAN, PBEsol, RPBE and optB86b-vdW put the migration barrier from 2.94 to 3.08 eV, a spread of 5% of r²SCAN's value."}, "rates": {"about": "Each is log₁₀ of a rate in s⁻¹, as ν exp(−E/kT) with that functional's energy. ν is 3.6 THz, the frequency in a sine-shaped well of the limiting hop's r²SCAN height, length and mass. That leaves out the entropy and the number of equivalent hops, which can add two or more decades, and an error of 0.1 eV is 0.75 decades at 400 °C.", "one pair's passages over the highest saddle": {"100 °C": {"r²SCAN": -29.0, "PBEsol": -27.6, "RPBE": -27.3, "optB86b-vdW": -27.2}, "400 °C": {"r²SCAN": -10.5, "PBEsol": -9.7, "RPBE": -9.5, "optB86b-vdW": -9.5}, "800 °C": {"r²SCAN": -1.9, "PBEsol": -1.4, "RPBE": -1.3, "optB86b-vdW": -1.3}}}, "the lowest form, in r²SCAN": {"form": "The guest lies off the sites, 1.52 Å from the nearest. Empty sites: Mo (1.5 Å from the guest), Mo (1.5 Å from the guest).", "guest's nearest atoms' distances, Å": {"C": [2.02], "Mo": [2.47, 2.47]}, "guest's Bader charge, e": 0.33, "guest's Bader volume, Å³": 15.6, "guest's moment, μB": 0.0, "relaxation volume, Å³": -1.8, "atoms around the guest (x y z from it, Å)": "C 0.00 -2.02 0.00; Mo 1.28 1.14 1.78; Mo -1.27 1.14 -1.78; C -2.41 1.04 -0.01; C 2.41 1.04 0.00; Mo -1.18 -1.97 -1.68; Mo 1.18 -1.97 1.68; Mo -1.20 2.57 0.87; Mo 1.20 2.57 -0.87; C -2.30 -0.45 2.57; C 2.30 -0.45 -2.57"}, "the highest saddle, in r²SCAN": {"on a hop in which": "an atom of Mo moves 3.03 Å and the guest moves 1.09 Å", "guest's nearest atoms' distances, Å": {"C": [2.15, 2.23, 2.26], "Mo": [2.49, 2.67, 2.72, 2.78]}, "guest's Bader charge, e": 0.29, "guest's Bader volume, Å³": 12.9, "guest's moment, μB": 0.0, "relaxation volume, Å³": -3.7, "atoms around the guest (x y z from it, Å)": "C -1.41 1.35 0.89; C 1.07 -0.39 -1.92; C 0.79 -2.02 0.66; Mo -1.53 -1.96 -0.24; Mo 2.20 1.16 -0.98; Mo 2.16 -0.39 1.60; Mo -0.17 2.77 -0.06; Mo -0.13 1.27 2.55; Mo -2.47 1.11 -0.91; Mo -0.10 1.23 -2.72; Mo 2.17 -1.87 -0.88; Mo -2.48 -0.26 1.73; Mo -0.20 -1.81 2.44; Mo -0.18 -1.80 -2.80"}, "path": {"about": "Energies here are r²SCAN's with the quicker settings, over form A, which is the lowest with the final ones. These hops can be repeated without end, and each round advances the guest by 2.6 Å along [0 0 1] on average.", "forms": {"A": {"energy, eV": 0.0, "form": "The guest lies off the sites, 1.52 Å from the nearest. Empty sites: Mo (1.5 Å from the guest), Mo (1.5 Å from the guest)."}, "B": {"energy, eV": 0.44, "form": "The guest lies off the sites, 1.42 Å from the nearest. Empty sites: Mo (1.4 Å from the guest), Mo (1.5 Å from the guest)."}, "C": {"energy, eV": 0.74, "form": "The guest lies off the sites, 1.42 Å from the nearest. Empty sites: Mo (1.4 Å from the guest), Mo (1.7 Å from the guest)."}, "D": {"energy, eV": 0.97, "form": "The guest is on a site of Mo, 0.26 Å from its centre. Empty site: Mo (2.8 Å from the guest)."}, "E": {"energy, eV": 1.2, "form": "The guest is on a site of Mo, 0.22 Å from its centre. Empty site: Mo (3.0 Å from the guest)."}, "F": {"energy, eV": 1.07, "form": "The guest is on a site of Mo, 0.22 Å from its centre. Empty site: Mo (3.0 Å from the guest)."}, "G": {"energy, eV": 1.35, "form": "The guest lies off the sites, 1.55 Å from the nearest. Empty sites: Mo (1.6 Å from the guest), Mo (1.6 Å from the guest)."}}, "hops": [{"from": "B", "to": "C", "in which": "an atom of Mo moves 3.03 Å and the guest moves 1.09 Å", "top, eV": 3.07}, {"from": "C", "to": "D", "in which": "the guest moves 1.56 Å", "top, eV": 1.01}, {"from": "D", "to": "E", "in which": "an atom of Mo moves 3.08 Å", "top, eV": 2.83}, {"from": "E", "to": "F", "in which": "an atom of Mo moves 3.02 Å", "top, eV": 2.82}, {"from": "F", "to": "G", "in which": "the guest moves 1.66 Å", "top, eV": 1.48}, {"from": "G", "to": "F", "in which": "the guest moves 1.66 Å", "top, eV": 1.48}, {"from": "F", "to": "E", "in which": "an atom of Mo moves 3.02 Å", "top, eV": 2.82}, {"from": "E", "to": "D", "in which": "an atom of Mo moves 3.08 Å", "top, eV": 2.83}, {"from": "D", "to": "C", "in which": "the guest moves 1.56 Å", "top, eV": 1.01}, {"from": "C", "to": "B", "in which": "an atom of Mo moves 3.03 Å and the guest moves 1.09 Å", "top, eV": 3.07}]}, "run_times": ["r²SCAN relaxation of the perfect supercell, in our DFT code (144 atoms): 133 s on 16 vCPUs (AMD EPYC).", "r²SCAN single points at the full cutoff, on the fine mesh with a search for lower electronic states, and on the coarse mesh, in our DFT code, 2 runs (143 to 144 atoms): 696 to 727 s each on 32 vCPUs (AMD EPYC).", "single points in PBEsol, RPBE, optB86b-vdW, in our DFT code, 2 runs (143 to 144 atoms): 348 to 395 s each on 8 vCPUs (AMD EPYC).", "relaxations of a reference crystal or molecule in each functional, in our DFT code, 8 runs (1 to 12 atoms): 5 to 66 s each on 8 vCPUs (AMD EPYC, Intel Xeon).", "a search for forms and paths with the learned potential PET-OMat-S 1.0, which only proposes structures (143 atoms): 1,309 s on 8 vCPUs (AMD EPYC).", "a stretch of the search for the lowest path, which is many r²SCAN relaxations and elastic bands, in our DFT code, 2 runs (143 atoms): 546 to 609 s each on one H100.", "a search for forms and paths with the learned potential PET-MAD-S 1.6, which only proposes structures (143 atoms): 3,693 s on 8 vCPUs (AMD EPYC).", "r²SCAN single points at the full cutoff, on the fine mesh with a search for lower electronic states, and on the coarse mesh, in our DFT code, 7 runs (143 to 144 atoms): 40 to 63 s each on one H100.", "single points in PBEsol, RPBE, optB86b-vdW, in our DFT code, 2 runs (143 to 144 atoms): 14 to 41 s each on one H100.", "a search for single sites' forms with the learned potential PET-OMat-S 1.0, which only proposes structures, 2 runs (143 to 144 atoms): 94 to 343 s each on 4 vCPUs (Intel Xeon).", "r²SCAN relaxations of one site, in our DFT code, 2 runs (143 to 144 atoms): 200 to 1,645 s each on 8 vCPUs (AMD EPYC, AMD EPYC 9755)."]}